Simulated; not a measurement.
{"material": "amorphous SiO₂/largely crystalline HfO₂ with an oxide layer of Ti, at 3.6×10¹⁴ cations/cm²", "family": "thinner and thicker dipole layers between amorphous silica and largely crystalline hafnia", "design": {"dopant": "Ti", "codopant": null, "share": 50, "cations": 4}, "added_cations_1e14_per_cm2": {"Ti": 3.63}, "method": "Learned potentials made this structure. NEP89 quenched the two films, and PET-MAD relaxed them, and then, with every mass set to 25 u, melted the middle of the stack at 5000 K, held it at 3200 K for 4.5 ps, cooled it to 1400 K in 9 ps and then to 100 K, and relaxed it. r²SCAN at 500 eV (PAW, Γ point, dipole correction) then relaxed it for up to 12 steps, towards 0.12 eV/Å. Atoms tagged 0 stayed where the potentials put them, and those tagged 2 moved as one body. The undoped stacks' and crystalline oxides' values were calculated beforehand in the DFT code, with the same PAW files. A threshold shift is the vacuum step of a blank, which is the same stack with a layer of HfO₂, less this stack's. The blank's layer has as many cations as this one. What HSE06 adds to the blank is taken from a blank with eight. No cell was tested for whether bonds still join the silica to the hafnia.", "check_against_measurements": "At this dose the method failed its check. With La, Al and Y, mean shifts from the blank were 0.165 V off, where predicting no shift gives 0.166, though the three came out in the measured order. From the stack with no layer, which wasn't the check's zero, they were 0.05 V off. The measured values were interpolated or scaled from other doses, and the other elements and quantities are unchecked at this one. Measured with Ti alone, in other stacks: about +0.25 V for 1 nm of its oxide (Maeng et al., Applied Physics Letters 96, 082905, 2010).", "limits": "There is no silicon channel, gate metal or fixed charge, and the layer was put at the interface by hand. The potentials have no explicit long-range electrostatics. PET-MAD's energies favour large dipoles more than r²SCAN's do, so it probably exaggerates differences between layers. The slab's free faces can set its gap. The melt's height is fixed by an assumed volume for each oxide, which the added thickness mostly repeats.", "note": "This is one small glass. Its step scatters from glass to glass by 0.6 to 1.2 V, depending on the layer, so only the mean of many is a prediction. A state's shares are as the DFT code divides it among the atoms, and another division would give other shares.", "zero_of_the_shifts": "The blank only adds HfO₂ to HfO₂, which should shift nothing, yet its vacuum step lies 0.21 ± 0.05 V from that of the stack with no layer, for an unknown cause. So the zero of these shifts is unsure by about that much, and those from the blank were mostly more negative than the measured ones. This layer's mean shift is negative from the blank and positive from the stack with no layer, so the calculation doesn't show which way it moves a threshold.", "threshold_shift_of_all_cells_V": {"mean": -0.083, "standard_error": 0.065, "cells": 126, "mean_from_the_stack_with_no_layer": 0.122}, "r2SCAN": {"vacuum_step_hafnia_less_silica_eV": -2.503, "slab_gap_eV": 3.775, "highest_filled_state_shares": {"Si": 0.04, "O": 0.96, "Hf": 0.0, "Ti": 0.0}, "lowest_empty_state_shares": {"Si": 0.01, "O": 0.21, "Hf": 0.05, "Ti": 0.73}, "threshold_shift_V": 0.926, "largest_force_left_eV_per_angstrom": 0.118, "dopants": {"Ti": {"effective_coordination_number": 4.07, "oxygen_bond_angstrom": 1.839, "share_of_its_oxygens_on_Si": 0.53, "share_of_its_oxygens_on_Hf": 0.4}}, "Si_O_Si_bridges": 43, "oxygens_on_one_Si": 10, "O_O_bonds": 0}, "structure_from_the_learned_potentials": {"cell_angstrom": [10.5, 10.5, 28.0], "elements": "Si O O O O Si O Si O O O O O O O O Si O O O O Si Si O Si Si Si Si O O O O O O O O O Si O O O Si Si O O O Si O Si Si Si Si O O Si O O O O O O O Si Si O O Si Si O Si O O O O O O O Hf O O O O O O Hf Hf Hf Hf Hf Hf Hf O O Hf Hf Hf Hf Hf Hf Hf Hf Hf Hf O O O O O Hf O O O Hf O O Hf O O O O O O O O O O O O O Hf O O Hf O O O O O Hf O O O O O Ti Ti O O O Ti Ti O O O O O", "tags": "000001100110010111111111100010001000000110111110011101001001010011111110221112121112121112222121111112212212211121221112221222122211222211122112111111111111", "positions_angstrom": [[9.438, 1.567, 7.454], [3.667, 6.087, 7.613], [10.252, 8.343, 5.833], [7.912, 2.169, 7.606], [0.241, 3.894, 8.735], [1.165, 7.292, 13.184], [3.823, 9.08, 14.033], [0.986, 3.529, 7.361], [6.335, 0.138, 7.368], [6.327, 4.674, 11.111], [7.693, 2.578, 11.384], [3.45, 8.221, 9.136], [4.907, 9.695, 5.476], [0.206, 0.59, 11.486], [9.073, 8.654, 8.332], [0.109, 4.266, 13.651], [2.323, 5.326, 11.213], [6.263, 8.96, 12.496], [1.343, 5.861, 10.028], [7.383, 0.047, 10.733], [1.779, 3.918, 11.771], [5.181, 5.759, 10.88], [5.082, 2.268, 13.237], [3.768, 5.047, 10.586], [10.441, 5.125, 9.701], [6.342, 1.71, 7.723], [2.511, 9.424, 8.546], [1.383, 8.343, 6.037], [1.23, 8.896, 12.885], [2.467, 2.821, 7.484], [5.47, 8.047, 7.416], [5.261, 2.635, 6.907], [4.94, 1.245, 14.47], [9.355, 0.16, 6.673], [1.267, 4.969, 6.687], [10.402, 2.577, 6.598], [9.43, 6.233, 9.073], [3.481, 10.419, 5.888], [10.253, 1.352, 8.848], [1.881, 10.456, 9.585], [5.507, 6.596, 9.533], [2.72, 5.62, 6.367], [7.166, 3.877, 12.233], [9.774, 4.582, 11.063], [6.038, 1.845, 9.322], [8.607, 9.726, 12.955], [0.936, 0.012, 12.852], [7.583, 8.795, 6.088], [6.082, 9.27, 6.553], [6.622, 1.488, 10.791], [7.641, 9.291, 11.742], [9.318, 7.854, 9.669], [2.229, 6.995, 5.603], [8.345, 0.936, 15.157], [9.071, 9.065, 6.744], [2.196, 9.582, 5.318], [1.374, 6.728, 14.72], [1.453, 8.596, 7.643], [3.56, 4.339, 5.7], [8.164, 8.024, 10.82], [3.37, 10.364, 7.528], [10.438, 8.981, 10.17], [4.518, 7.212, 8.425], [3.714, 2.834, 6.387], [6.316, 3.29, 13.481], [9.496, 5.916, 15.784], [9.08, 10.143, 14.459], [9.724, 5.131, 12.579], [4.997, 6.626, 12.21], [0.302, 0.114, 9.945], [5.366, 1.48, 11.836], [3.457, 1.497, 5.457], [0.248, 9.784, 20.656], [3.752, 2.01, 20.864], [7.135, 8.712, 16.983], [5.37, 0.803, 19.11], [7.549, 1.081, 17.842], [7.25, 0.538, 22.244], [7.2, 3.37, 16.951], [7.246, 9.783, 20.657], [4.095, 6.066, 17.493], [3.737, 2.876, 17.247], [10.401, 3.445, 16.785], [5.498, 6.944, 22.675], [7.5, 4.668, 18.522], [3.75, 0.536, 22.243], [8.836, 2.067, 16.682], [7.065, 9.856, 18.603], [2.195, 7.175, 17.485], [1.999, 8.375, 21.14], [8.999, 3.128, 21.16], [8.997, 4.502, 22.629], [2.0, 1.688, 22.68], [8.886, 7.516, 16.892], [5.499, 8.374, 21.14], [0.428, 9.81, 18.502], [1.72, 2.139, 16.925], [5.617, 2.066, 17.55], [5.492, 7.477, 16.905], [3.524, 4.489, 18.565], [3.807, 9.993, 18.521], [7.248, 5.794, 22.254], [3.748, 5.795, 22.254], [5.423, 8.57, 18.961], [8.998, 6.943, 22.675], [5.497, 9.749, 22.607], [4.909, 0.228, 16.827], [1.997, 4.502, 22.629], [5.5, 3.126, 21.161], [2.136, 0.596, 18.442], [6.975, 6.233, 17.426], [5.525, 3.688, 18.966], [0.248, 5.794, 22.253], [1.98, 5.933, 19.108], [3.747, 4.534, 20.675], [0.25, 0.538, 22.243], [8.967, 8.982, 18.879], [3.62, 8.582, 16.896], [2.314, 6.527, 12.319], [0.248, 4.536, 20.673], [5.498, 4.502, 22.628], [7.249, 4.536, 20.674], [2.131, 8.624, 19.037], [0.249, 2.013, 20.864], [9.002, 9.747, 22.608], [1.998, 6.944, 22.673], [3.789, 3.226, 13.215], [3.749, 7.258, 20.858], [0.248, 7.257, 20.856], [8.999, 8.373, 21.14], [9.052, 3.399, 19.021], [10.379, 0.893, 17.365], [2.001, 3.126, 21.16], [9.0, 1.686, 22.682], [7.248, 7.257, 20.857], [7.251, 2.012, 20.866], [2.354, 0.606, 15.805], [9.139, 8.828, 15.382], [0.26, 4.694, 18.551], [5.502, 1.687, 22.682], [2.0, 9.749, 22.608], [1.835, 3.283, 18.916], [0.381, 8.144, 17.299], [3.744, 9.783, 20.655], [2.029, 2.913, 13.312], [0.502, 5.087, 15.328], [8.18, 4.897, 12.964], [5.688, 7.284, 14.983], [1.528, 5.297, 16.907], [3.879, 10.46, 15.221], [5.113, 7.95, 13.413], [10.215, 6.686, 12.662], [2.159, 1.077, 13.026], [9.218, 5.979, 18.496], [1.8, 3.22, 15.136], [0.042, 0.299, 14.163]]}, "structure_after_r2SCAN": {"cell_angstrom": [10.5, 10.5, 28.0], "elements": "Si O O O O Si O Si O O O O O O O O Si O O O O Si Si O Si Si Si Si O O O O O O O O O Si O O O Si Si O O O Si O Si Si Si Si O O Si O O O O O O O Si Si O O Si Si O Si O O O O O O O Hf O O O O O O Hf Hf Hf Hf Hf Hf Hf O O Hf Hf Hf Hf Hf Hf Hf Hf Hf Hf O O O O O Hf O O O Hf O O Hf O O O O O O O O O O O O O Hf O O Hf O O O O O Hf O O O O O Ti Ti O O O Ti Ti O O O O O", "tags": "000001100110010111111111100010001000000110111110011101001001010011111110221112121112121112222121111112212212211121221112221222122211222211122112111111111111", "positions_angstrom": [[9.438, 1.567, 7.454], [3.667, 6.087, 7.613], [10.252, 8.343, 5.833], [7.912, 2.169, 7.606], [0.241, 3.894, 8.735], [1.142, 7.262, 13.163], [3.779, 9.011, 13.988], [0.986, 3.529, 7.361], [6.335, 0.138, 7.368], [6.282, 4.557, 11.039], [7.694, 2.508, 11.375], [3.45, 8.221, 9.136], [4.907, 9.695, 5.476], [0.166, 0.578, 11.481], [9.073, 8.654, 8.332], [0.013, 4.21, 13.644], [2.31, 5.336, 11.21], [6.218, 8.893, 12.442], [1.316, 5.866, 10.044], [7.369, -0.011, 10.698], [1.76, 3.949, 11.814], [5.17, 5.686, 10.843], [5.088, 2.189, 13.22], [3.734, 5.024, 10.552], [10.428, 5.118, 9.694], [6.342, 1.71, 7.723], [2.511, 9.424, 8.546], [1.383, 8.343, 6.037], [1.176, 8.866, 12.889], [2.467, 2.821, 7.484], [5.47, 8.047, 7.416], [5.261, 2.635, 6.907], [4.934, 1.179, 14.467], [9.355, 0.16, 6.673], [1.267, 4.969, 6.687], [10.402, 2.577, 6.598], [9.43, 6.233, 9.073], [3.481, 10.419, 5.888], [10.253, 1.352, 8.848], [1.87, 10.441, 9.595], [5.5, 6.58, 9.538], [2.72, 5.62, 6.367], [7.142, 3.816, 12.187], [9.761, 4.539, 11.041], [6.024, 1.822, 9.321], [8.554, 9.67, 12.938], [0.89, -0.016, 12.835], [7.583, 8.795, 6.088], [6.082, 9.27, 6.553], [6.617, 1.43, 10.77], [7.609, 9.236, 11.707], [9.316, 7.842, 9.658], [2.229, 6.995, 5.603], [8.281, 0.869, 15.144], [9.071, 9.065, 6.744], [2.196, 9.582, 5.318], [1.34, 6.662, 14.689], [1.453, 8.596, 7.643], [3.56, 4.339, 5.7], [8.156, 7.975, 10.808], [3.37, 10.364, 7.528], [10.425, 8.971, 10.174], [4.518, 7.212, 8.425], [3.714, 2.834, 6.387], [6.31, 3.227, 13.45], [9.453, 5.862, 15.738], [9.033, 10.096, 14.43], [9.676, 5.093, 12.548], [5.033, 6.497, 12.218], [0.288, 0.104, 9.936], [5.369, 1.395, 11.829], [3.457, 1.497, 5.457], [0.19, 9.724, 20.604], [3.694, 1.95, 20.812], [7.084, 8.657, 16.936], [5.308, 0.75, 19.072], [7.5, 1.036, 17.826], [7.192, 0.478, 22.193], [7.146, 3.315, 16.906], [7.188, 9.723, 20.606], [4.051, 6.018, 17.47], [3.68, 2.812, 17.207], [10.359, 3.377, 16.741], [5.44, 6.884, 22.624], [7.443, 4.608, 18.466], [3.692, 0.476, 22.192], [8.787, 2.01, 16.655], [7.013, 9.8, 18.549], [2.146, 7.108, 17.438], [1.941, 8.315, 21.089], [8.941, 3.068, 21.108], [8.939, 4.442, 22.578], [1.942, 1.628, 22.628], [8.834, 7.454, 16.834], [5.441, 8.314, 21.088], [0.375, 9.74, 18.445], [1.68, 2.068, 16.872], [5.566, 2.003, 17.509], [5.445, 7.422, 16.861], [3.465, 4.432, 18.505], [3.756, 9.926, 18.475], [7.19, 5.734, 22.203], [3.69, 5.735, 22.203], [5.369, 8.509, 18.915], [8.94, 6.883, 22.624], [5.439, 9.689, 22.556], [4.881, 0.142, 16.803], [1.939, 4.442, 22.577], [5.442, 3.066, 21.109], [2.087, 0.518, 18.377], [6.925, 6.175, 17.383], [5.472, 3.627, 18.92], [0.19, 5.734, 22.202], [1.922, 5.866, 19.063], [3.689, 4.474, 20.624], [0.192, 0.478, 22.192], [8.912, 8.928, 18.835], [3.569, 8.519, 16.838], [2.331, 6.55, 12.304], [0.19, 4.476, 20.622], [5.44, 4.442, 22.577], [7.191, 4.476, 20.622], [2.086, 8.554, 18.985], [0.191, 1.952, 20.813], [8.944, 9.687, 22.557], [1.94, 6.884, 22.622], [3.79, 3.143, 13.193], [3.691, 7.198, 20.807], [0.19, 7.197, 20.805], [8.941, 8.313, 21.089], [8.995, 3.334, 18.968], [10.322, 0.826, 17.327], [1.943, 3.066, 21.109], [8.942, 1.626, 22.63], [7.19, 7.197, 20.806], [7.193, 1.952, 20.814], [2.329, 0.541, 15.756], [9.107, 8.779, 15.352], [0.208, 4.624, 18.503], [5.444, 1.627, 22.631], [1.942, 9.689, 22.557], [1.779, 3.216, 18.877], [0.331, 8.072, 17.259], [3.686, 9.723, 20.604], [2.033, 2.859, 13.281], [0.464, 5.026, 15.284], [8.119, 4.891, 12.895], [5.671, 7.252, 14.945], [1.504, 5.213, 16.87], [3.856, 10.375, 15.186], [5.08, 7.876, 13.365], [10.209, 6.634, 12.628], [2.134, 1.024, 13.006], [9.171, 5.912, 18.445], [1.765, 3.17, 15.097], [-0.014, 0.274, 14.141]]}, "run_times": ["melt and quench of 2 cells with the learned potential PET-MAD, 64 runs (156 atoms): 2,020 to 5,730 s each on 4 vCPUs (AMD EPYC, Intel Xeon).", "r²SCAN relaxation, 128 runs (156 atoms): 102 to 724 s each on 16 vCPUs (AMD EPYC, Intel Xeon).", "HSE06 single point, 4 runs (156 atoms): 364 to 575 s each on 16 vCPUs (AMD EPYC)."]}